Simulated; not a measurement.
{"subject": "A step of wet etching: the Ge–H bond of Ge(SiH₃)₂(OH)–H, attacked in water by HF₂⁻, with 3 further water molecules", "context": "The cluster is a free molecule that stands for one site of SiGe, with no lattice to hold it. The etchant is met in buffered and dilute HF. Clusters and etchants are crossed systematically, so this needn't be a workable etch, and one step's rate isn't a film's etch rate.", "cluster_smiles": "[OH][Ge:1]([SiH3])([SiH3])[H:2]", "etchant_smiles": "[F-:3].F", "numbered_atoms": "1 is the centre, 2 leaves it, and 3 or an atom like it attacks. Protons on N, O, S and halogens are free to move, so the names are of the starting forms.", "total_charge": -1, "method": {"search": "A learned potential (OrbMol-v2), with a correction for the solvent that we fitted to DFT, searched at random for the complexes, intermediates and saddles, with protons passing directly or by way of the other molecules. It kept only paths on which the named etchant breaks the named bond, though a water may bind the centre too, and which leave the cluster's other bonds whole. So an attack by another of the molecules, on another bond or on a capping group may be faster. Most of that search ran on a quicker network that we taught to copy the potential, which then refined the lowest. All structures are closed shells, so no path by way of radicals, or of the solid's own electrons and holes, was searched.", "structures_and_vibrations": "B3LYP-D4 in PySCF, in a C-PCM continuum of water with SMD's radii (but at least 2 Å for metals), then converged the lowest candidates, followed each saddle downhill to both its ends by relaxations in short steps, and gave the vibrations, by differences of its forces. Its basis is def2-SVP on H to F, and def2-TZVP on heavier atoms without the main groups' f functions, with diffuse functions on N, chalcogens and halogens. Every structure, vibration and energy here is from DFT or beyond. ", "energies": "Final energies are single points by PySCF, in the def2-TZVPD basis with density fitting, in SMD's continuum of water at 25 °C, with SMD18's radii for Br and I and at least 2 Å for each metal. Elements past Kr have def2's scalar-relativistic core potentials, and there is no other relativity, no spin–orbit coupling and no counterpoise correction. The second continuum is C-PCM, with 1.2 times the van der Waals radii (1.32 Å for H, and at least 2.4 Å for metals) and no surface tensions. The values in a vacuum are on the same structures. There most ions with two or more negative charges don't bind their last electrons, which only the basis holds in. CCSD(T) is a composite estimate of its basis limit in a vacuum, with ωB97M-V's solvation energy added: Hartree–Fock in quadruple zeta, MP2's correlation extrapolated from triple and quadruple zeta (both by PySCF), and Psi4's DLPNO-CCSD(T) less its local MP2 in triple zeta, with its normal cut-offs, but for a tight one on pairs and looser ones on triples. The bases are jun-cc-pV(n+d)Z for H, B to F and Al to Cl, cc-pwCVnZ for the d block, and aug-cc-pwCVnZ less its highest diffuse shell for the heavier p block, with core potentials from Cu on. The d block's outer cores and the heavier p block's d shells are correlated, and other cores are frozen. On 14 small reactions of ours, the local approximation was 0.014 eV (0.6% of their mean size) from canonical CCSD(T) on average, and at most 0.04 eV (3%), and bound every complex a little too weakly.", "charges_and_bond_orders": "Charges, Wiberg's bond orders (both in intrinsic atomic orbitals) and frontier levels are ωB97M-V's in SMD. Atoms are numbered by their lines in that point's own structure, and angles are in degrees.", "free_energies": "A free energy adds to each method's energy the zero-point and thermal terms of a rigid rotor and harmonic oscillator, with Grimme's free-rotor entropy for soft modes, at 1 mol/L. Each state is the lowest arrangement that was found for it, with no symmetry number or entropy of conformers, so values are for one bond. Changes of conformer and of hydrogen bonds, the moves of protons away from an intermediate's centre or within the reactants' and products' complexes, and a metal's uptake of water are all taken to be fast.", "barriers_and_rates": "The barrier is the largest rise in free energy along the path, from the separate reactants, their complex, or any intermediate that is reached before that rise's top. B3LYP-D4, with estimated thermal terms, judges which minima off the path are so reached. But where such a minimum seemed deep enough to raise the barrier, and its way in lay within about 30 kJ/mol of that top, ωB97M-V at 25 °C settles it for all methods. Every method's barrier is along the path that is lowest by ωB97M-V, which needn't be its own lowest. Rates are Eyring's, with no tunnelling or recrossing. The continuum is that of pure water at 25 °C at every temperature, which is a rough stand-in for a hot or concentrated bath, and its own entropy is counted in the energy. Bringing molecules together costs a gas's entropy here, so a barrier from the separate reactants probably grows too fast with temperature, by roughly 15 kJ/mol in 100 K, and these rates give no reliable activation energy."}, "known_errors": "These calculations missed their check against measurements, in every method. On 31 measured rates of molecules in water, ωB97M-V's barriers are 13 kJ/mol (17%) off on average, which is over a hundredfold in rate. It orders 49 of 53 clearly different pairs of molecules' rates rightly, but its differences are about as far off as the measured ones are large. Against 19 etch rates of Si, Ge and their compounds, each taken as one site's barrier, it's 27 kJ/mol (30%) off, and orders only 16 of 21 clear pairs rightly, so it doesn't predict selectivities. Its 22 activation energies are 30 kJ/mol (51%) too low on average. No molecule tested an oxidation, fluoride's attack on Si, or any bond of Si or Ge but Si–O, and nothing tested HfO₂, ZrO₂, a low-k film or any III–V compound but AlN. For bonds of Ge, ωB97M-V rightly makes SiGe slower than Si in TMAH, but with a barrier 40 kJ/mol (46%) too high. That of Ge in H₂O₂ is 57 (83%) too high, which wrongly makes it slower than Si there, though it really etches far faster. In our own tests, three new searches in place of the one, with an earlier and less thorough way of following them up, moved 102 barriers by 4 kJ/mol (6%) on average, 13 of them by over 10, and by at most 26. Converging and vibrating the structures again in a triple-zeta basis on every atom moved 21 smaller cases' barriers by 1.2 kJ/mol (1.4%) on average, and by at most 4. The forces leave out the grid's response. Adding it, on a finer grid, moved 34 structures' free energies by 0.3 kJ/mol on average (0.4% of a typical barrier), and by at most 3.", "separate_reactants": {"about": "The zero of every level is the cluster alone at 1 mol/L, and the etchant together with its waters at 1 mol/L, each in the continuum. The etchant's waters are arranged as in a further search, for forms with fewer hydrogen bonds, whose softer vibrations lower the free energy. ", "cluster": {"centre": "Ge2", "centre's_charge": 0.5, "centre's_neighbours": [{"atoms": "Ge2–H6", "group": "H, which leaves", "length_ang": 1.542, "bond_order": 0.95, "charge": -0.08}, {"atoms": "Ge2–O1", "group": "OH", "length_ang": 1.845, "bond_order": 0.73, "charge": -0.89, "hydrogen_bonds_accepted": 0, "angle_from_the_leaving_atom": 101}, {"atoms": "Ge2–Si3", "group": "SiH₃", "length_ang": 2.402, "bond_order": 0.96, "charge": 0.42, "angle_from_the_leaving_atom": 112}, {"atoms": "Ge2–Si4", "group": "SiH₃", "length_ang": 2.402, "bond_order": 0.96, "charge": 0.42, "angle_from_the_leaving_atom": 112}], "highest_filled_eV": -9.269, "lowest_empty_eV": 0.856}, "etchant_with_its_waters": {"molecules": "HF₂⁻ + 3 H₂O", "highest_filled_eV": -11.33, "imaginary_modes_counted_as_real_per_cm": ["52i"]}}, "mechanism": "direct: no adduct of the new group was found to lie on the path", "lowest_path_found": [{"point": "the reactants' complex", "molecules": "GeSi₂H₈O + HF₂⁻ + 3 H₂O", "free_energy_at_25_C_kJ_per_mol": {"ωB97M-V": 30.0, "PBE0-D3(BJ)": 26.4, "r²SCAN-D4": 22.2, "LC-ωPBE-D3(BJ)": 32.5, "ωB97M-V in C-PCM": 26.5}, "energy_without_thermal_terms_by_ωB97M-V_kJ_per_mol": -37.9, "centre": "Ge2", "centre's_charge": 0.48, "centre's_neighbours": [{"atoms": "Ge2–H5", "group": "H, which leaves", "length_ang": 1.548, "bond_order": 0.93, "charge": -0.09}, {"atoms": "Ge2–O1", "group": "OH", "length_ang": 1.84, "bond_order": 0.72, "charge": -0.83, "hydrogen_bonds_accepted": 2, "angle_from_the_leaving_atom": 107}, {"atoms": "Ge2–Si3", "group": "SiH₃", "length_ang": 2.393, "bond_order": 0.98, "charge": 0.44, "angle_from_the_leaving_atom": 112}, {"atoms": "Ge2–Si4", "group": "SiH₃", "length_ang": 2.399, "bond_order": 0.97, "charge": 0.42, "angle_from_the_leaving_atom": 112}]}, {"point": "saddle 1", "what": "Between the two ends of its descents, Ge2–F6 forms, Ge2–H5 breaks and H18 moves from F7 to H5.", "unstable_mode_per_cm": "128i", "that_mode_mostly_changes": ["H5–H18", "Ge2–H5", "F7–H18"], "free_energy_at_25_C_kJ_per_mol": {"ωB97M-V": 119.1, "PBE0-D3(BJ)": 114.6, "r²SCAN-D4": 100.5, "LC-ωPBE-D3(BJ)": 129.1, "ωB97M-V in C-PCM": 114.9}, "energy_without_thermal_terms_by_ωB97M-V_kJ_per_mol": 54.7, "centre": "Ge2", "centre's_charge": 0.73, "centre's_neighbours": [{"atoms": "Ge2–H5", "group": "H, which leaves", "length_ang": 1.896, "bond_order": 0.4, "charge": -0.3}, {"atoms": "Ge2–O1", "group": "OH", "length_ang": 1.832, "bond_order": 0.72, "charge": -0.85, "hydrogen_bonds_accepted": 1, "angle_from_the_leaving_atom": 91}, {"atoms": "Ge2–Si3", "group": "SiH₃", "length_ang": 2.391, "bond_order": 0.95, "charge": 0.43, "angle_from_the_leaving_atom": 83}, {"atoms": "Ge2–Si4", "group": "SiH₃", "length_ang": 2.39, "bond_order": 0.94, "charge": 0.43, "angle_from_the_leaving_atom": 87}, {"atoms": "Ge2–F6", "group": "F", "length_ang": 1.967, "bond_order": 0.37, "charge": -0.66, "hydrogen_bonds_accepted": 1, "angle_from_the_leaving_atom": 177}], "other_changing_bonds": [{"atoms": "H5–H18", "length_ang": 1.086, "bond_order": 0.33}, {"atoms": "F7–H18", "length_ang": 1.081, "bond_order": 0.47}], "other_imaginary_modes_counted_as_real_per_cm": ["21i"]}, {"point": "the products' complex", "molecules": "GeSi₂H₇OF₂⁻ + H₂ + 3 H₂O", "free_energy_at_25_C_kJ_per_mol": {"ωB97M-V": 0.9, "PBE0-D3(BJ)": 19.1, "r²SCAN-D4": -2.7, "LC-ωPBE-D3(BJ)": 16.1, "ωB97M-V in C-PCM": -5.9}, "energy_without_thermal_terms_by_ωB97M-V_kJ_per_mol": -50.3, "centre": "Ge2", "centre's_charge": 0.92, "centre's_neighbours": [{"atoms": "Ge2–H5", "group": "H₂, which leaves", "length_ang": 3.594, "bond_order": 0, "charge": -0.0}, {"atoms": "Ge2–O1", "group": "OH", "length_ang": 1.835, "bond_order": 0.71, "charge": -0.85, "hydrogen_bonds_accepted": 1}, {"atoms": "Ge2–Si3", "group": "SiH₃", "length_ang": 2.395, "bond_order": 0.94, "charge": 0.41}, {"atoms": "Ge2–Si4", "group": "SiH₃", "length_ang": 2.393, "bond_order": 0.94, "charge": 0.42}, {"atoms": "Ge2–F6", "group": "F", "length_ang": 2.042, "bond_order": 0.33, "charge": -0.67, "hydrogen_bonds_accepted": 1}, {"atoms": "Ge2–F7", "group": "F", "length_ang": 1.954, "bond_order": 0.4, "charge": -0.65, "hydrogen_bonds_accepted": 1}]}], "barrier": {"at_25_C_kJ_per_mol": {"ωB97M-V": 119.1, "PBE0-D3(BJ)": 114.6, "r²SCAN-D4": 100.5, "LC-ωPBE-D3(BJ)": 129.1, "ωB97M-V in C-PCM": 114.9}, "range_over_the_methods_kJ_per_mol": 28.6, "that_range_as_percent_of_ωB97M-V's_barrier": 24, "by_ωB97M-V_it_runs": "from the separate reactants to saddle 1", "its_parts_by_ωB97M-V_kJ_per_mol": {"energy_in_a_vacuum": 7.6, "the_continuum": 47.1, "zero_point_energy": 2.7, "thermal_enthalpy": -4.6, "minus_T_times_entropy": 66.3}, "the_same_rise_by_the_structures'_B3LYP-D4_kJ_per_mol": 122.3}, "rates": [{"celsius": 25, "barrier_by_ωB97M-V_kJ_per_mol": 119.1, "log10_of_the_rate_per_second_with_1_mol_per_L_of_etchant": {"ωB97M-V": -8.1, "PBE0-D3(BJ)": -7.3, "r²SCAN-D4": -4.8, "LC-ωPBE-D3(BJ)": -9.8, "ωB97M-V in C-PCM": -7.3}, "log10_of_the_dilute_rate_constant_from_the_separate_reactants_by_ωB97M-V_L_per_mol_s": -8.1}, {"celsius": 80, "barrier_by_ωB97M-V_kJ_per_mol": 130.7, "log10_of_the_rate_per_second_with_1_mol_per_L_of_etchant": {"ωB97M-V": -6.5, "PBE0-D3(BJ)": -5.8, "r²SCAN-D4": -3.7, "LC-ωPBE-D3(BJ)": -7.9, "ωB97M-V in C-PCM": -5.8}}], "another_path": {"mechanism": "associative: the centre takes a new group, and the bond breaks afterwards", "points": ["the reactants' complex", {"point": "held point 1", "what": "No lower saddle was found for this part, in which Ge2–F6 forms. In its place this is the structure relaxed with Ge2–F6 held apart, from which DFT falls to the bonded side when it's let go.", "force_left_on_that_bond_eV_per_ang": 0.14, "free_energy_at_25_C_kJ_per_mol": {"ωB97M-V": 66.6, "PBE0-D3(BJ)": 68.1, "r²SCAN-D4": 63.7, "LC-ωPBE-D3(BJ)": 69.1, "ωB97M-V in C-PCM": 67.2}, "energy_without_thermal_terms_by_ωB97M-V_kJ_per_mol": -5.9, "centre": "Ge2", "centre's_charge": 0.48, "centre's_neighbours": [{"atoms": "Ge2–H5", "group": "H, which leaves", "length_ang": 1.543, "bond_order": 0.95, "charge": -0.07}, {"atoms": "Ge2–O1", "group": "OH", "length_ang": 1.878, "bond_order": 0.66, "charge": -0.79, "hydrogen_bonds_accepted": 1, "angle_from_the_leaving_atom": 99}, {"atoms": "Ge2–Si3", "group": "SiH₃", "length_ang": 2.396, "bond_order": 0.97, "charge": 0.45, "angle_from_the_leaving_atom": 112}, {"atoms": "Ge2–Si4", "group": "SiH₃", "length_ang": 2.397, "bond_order": 0.97, "charge": 0.43, "angle_from_the_leaving_atom": 112}, {"atoms": "Ge2–F6", "group": "F", "length_ang": 3.365, "bond_order": 0, "charge": -0.72, "hydrogen_bonds_accepted": 2, "angle_from_the_leaving_atom": 104}]}, {"point": "intermediate 1", "what": "an adduct", "molecules": "GeSi₂H₈OF⁻ + HF + 3 H₂O", "free_energy_at_25_C_kJ_per_mol": {"ωB97M-V": 42.2, "PBE0-D3(BJ)": 45.7, "r²SCAN-D4": 38.6, "LC-ωPBE-D3(BJ)": 47.1, "ωB97M-V in C-PCM": 38.0}, "energy_without_thermal_terms_by_ωB97M-V_kJ_per_mol": -27.2, "centre": "Ge2", "centre's_charge": 0.49, "centre's_neighbours": [{"atoms": "Ge2–H5", "group": "H, which leaves", "length_ang": 1.536, "bond_order": 0.95, "charge": -0.08}, {"atoms": "Ge2–O1", "group": "OH", "length_ang": 1.966, "bond_order": 0.52, "charge": -0.82, "hydrogen_bonds_accepted": 1, "angle_from_the_leaving_atom": 93}, {"atoms": "Ge2–Si3", "group": "SiH₃", "length_ang": 2.384, "bond_order": 0.97, "charge": 0.44, "angle_from_the_leaving_atom": 118}, {"atoms": "Ge2–Si4", "group": "SiH₃", "length_ang": 2.389, "bond_order": 0.97, "charge": 0.42, "angle_from_the_leaving_atom": 117}, {"atoms": "Ge2–F6", "group": "F", "length_ang": 2.289, "bond_order": 0.19, "charge": -0.66, "hydrogen_bonds_accepted": 2, "angle_from_the_leaving_atom": 84}]}, {"point": "saddle 2", "what": "Between the two ends of its descents, Ge2–H5 breaks and H18 moves from F7 to H5.", "unstable_mode_per_cm": "462i", "that_mode_mostly_changes": ["F7–H18", "H5–H18", "Ge2–H5"], "free_energy_at_25_C_kJ_per_mol": {"ωB97M-V": 121.3, "PBE0-D3(BJ)": 118.0, "r²SCAN-D4": 101.6, "LC-ωPBE-D3(BJ)": 131.2, "ωB97M-V in C-PCM": 119.0}, "energy_without_thermal_terms_by_ωB97M-V_kJ_per_mol": 52.6, "centre": "Ge2", "centre's_charge": 0.77, "centre's_neighbours": [{"atoms": "Ge2–H5", "group": "H₂, which leaves", "length_ang": 1.96, "bond_order": 0.32, "charge": -0.28}, {"atoms": "Ge2–O1", "group": "OH", "length_ang": 1.842, "bond_order": 0.7, "charge": -0.84, "hydrogen_bonds_accepted": 1, "angle_from_the_leaving_atom": 87}, {"atoms": "Ge2–Si3", "group": "SiH₃", "length_ang": 2.399, "bond_order": 0.94, "charge": 0.42, "angle_from_the_leaving_atom": 87}, {"atoms": "Ge2–Si4", "group": "SiH₃", "length_ang": 2.395, "bond_order": 0.94, "charge": 0.44, "angle_from_the_leaving_atom": 83}, {"atoms": "Ge2–F6", "group": "F", "length_ang": 1.921, "bond_order": 0.42, "charge": -0.64, "hydrogen_bonds_accepted": 1, "angle_from_the_leaving_atom": 174}], "other_changing_bonds": [{"atoms": "H5–H18", "length_ang": 1.003, "bond_order": 0.44}, {"atoms": "F7–H18", "length_ang": 1.165, "bond_order": 0.38}]}, "the products' complex"], "barrier_at_25_C_kJ_per_mol": {"ωB97M-V": 121.3, "PBE0-D3(BJ)": 118.0, "r²SCAN-D4": 101.6, "LC-ωPBE-D3(BJ)": 131.2, "ωB97M-V in C-PCM": 119.0}}, "other_minima": [{"point": "intermediate 2", "what": "an adduct", "molecules": "GeSi₂H₉OF + F⁻ + 3 H₂O", "free_energy_at_25_C_kJ_per_mol": {"ωB97M-V": 32.5, "PBE0-D3(BJ)": 39.9, "r²SCAN-D4": 30.6, "LC-ωPBE-D3(BJ)": 40.4, "ωB97M-V in C-PCM": 27.4}, "energy_without_thermal_terms_by_ωB97M-V_kJ_per_mol": -45.4, "centre": "Ge2", "centre's_charge": 0.52, "centre's_neighbours": [{"atoms": "Ge2–H5", "group": "H, which leaves", "length_ang": 1.538, "bond_order": 0.94, "charge": -0.09}, {"atoms": "Ge2–O1", "group": "OH₂", "length_ang": 2.363, "bond_order": 0.23, "charge": -0.78, "hydrogen_bonds_accepted": 0, "angle_from_the_leaving_atom": 81}, {"atoms": "Ge2–Si3", "group": "SiH₃", "length_ang": 2.39, "bond_order": 0.97, "charge": 0.43, "angle_from_the_leaving_atom": 118}, {"atoms": "Ge2–Si4", "group": "SiH₃", "length_ang": 2.392, "bond_order": 0.97, "charge": 0.42, "angle_from_the_leaving_atom": 117}, {"atoms": "Ge2–F6", "group": "F", "length_ang": 1.917, "bond_order": 0.44, "charge": -0.68, "hydrogen_bonds_accepted": 0, "angle_from_the_leaving_atom": 95}]}], "net_reaction": {"about": "That bond's reaction with the neutral reagent, between separate molecules in the continuum with no explicit water, each at 1 mol/L but for water, which is pure. Against eight measured equilibria, ωB97M-V's net reactions are 28 kJ/mol (109%) too favourable for the four in which HF replaces a borate's OH, and 6 (47%) off on average for the rest. Against the NBS tables (Wagman et al., J. Phys. Chem. Ref. Data 11, Suppl. 2, 1982), ωB97M-V in SMD hydrates a lone HF 14 kJ/mol (43%) too weakly, and a water 4 kJ/mol (16%) too strongly, which by itself makes the side with HF too high.", "smiles": "F + [OH][GeH]([SiH3])[SiH3] >> [H][H] + [OH][Ge]([F])([SiH3])[SiH3]", "free_energy_at_25_C_kJ_per_mol": {"ωB97M-V": -47.1, "PBE0-D3(BJ)": -37.5, "r²SCAN-D4": -52.6, "LC-ωPBE-D3(BJ)": -41.3, "CCSD(T)": -39.5, "ωB97M-V in C-PCM": -50.8}, "energy_without_thermal_terms_by_ωB97M-V_kJ_per_mol": -43.3}, "other_saddles_or_held_points": {"about": "These are the structures' own B3LYP-D4 energies, with no thermal terms, above the reactants' complex. None is on the paths above.", "list": [{"between": ["the reactants' complex", "intermediate 2"], "is_a_saddle": true, "energy_kJ_per_mol": 36.4, "changing_bonds_ang": ["O–H 1.37", "Ge–F 3.12", "F–H 1.03"]}]}, "starts_in_the_search": 9533, "series": ["Ge–H, with OH or SiH₃ on the centre, in which what changes is the number of SiH₃ groups on the centre", "M(OH)–H with two M′H₃ groups, in which what changes is the elements M and M′", "Ge(SiH₃)₂(OH)–H with each etchant"], "structures_ang": {"the separate cluster": ["O -0.062 -1.923 1.148", "Ge 0.509 -0.267 0.570", "Si -1.205 1.333 1.089", "Si 1.058 -0.444 -1.761", "H -0.868 -2.200 0.685", "H 1.766 -0.060 1.440", "H -2.443 0.994 0.341", "H -0.759 2.695 0.695", "H -1.500 1.316 2.546", "H -0.163 -0.792 -2.533", "H 1.589 0.853 -2.253", "H 2.079 -1.503 -1.968"], "the reactants' complex": ["O 0.210 0.591 0.114", "Ge 0.315 1.108 -1.649", "Si -1.943 1.734 -2.136", "Si 1.172 -0.772 -2.867", "H 1.283 2.314 -1.704", "F -0.976 -1.111 3.408", "F 1.283 -1.471 3.459", "O 2.421 -0.551 1.213", "O -1.083 1.469 2.401", "O -1.442 -1.577 0.717", "H 1.057 0.207 0.462", "H -2.031 2.250 -3.526", "H -2.393 2.788 -1.192", "H -2.825 0.547 -2.000", "H 1.348 -0.418 -4.300", "H 0.220 -1.907 -2.759", "H 2.483 -1.185 -2.302", "H 0.186 -1.301 3.447", "H 2.682 -1.319 0.682", "H 2.037 -0.929 2.041", "H -1.105 0.597 2.847", "H -0.642 1.267 1.545", "H -1.369 -1.509 1.692", "H -0.889 -0.825 0.407"], "saddle 1": ["O -0.941 0.417 0.644", "Ge 0.233 0.115 -0.730", "Si 0.823 -2.176 -1.077", "Si 1.240 2.066 -1.674", "H 1.693 0.073 0.477", "F -1.305 0.073 -1.955", "F 2.508 1.288 2.075", "O -0.016 2.161 2.600", "O -3.070 -1.870 -1.257", "O -2.240 -1.801 1.453", "H -0.580 1.018 1.337", "H 0.056 -2.830 -2.168", "H 0.596 -2.919 0.190", "H 2.272 -2.223 -1.406", "H 1.207 3.148 -0.655", "H 0.555 2.538 -2.905", "H 2.656 1.747 -1.990", "H 2.108 0.686 1.271", "H 0.945 1.982 2.507", "H -0.132 3.070 2.286", "H -2.845 -1.945 -0.304", "H -2.470 -1.160 -1.575", "H -1.567 -2.478 1.619", "H -1.724 -0.979 1.237"], "the products' complex": ["O -0.119 -0.363 -1.204", "Ge -0.048 0.603 0.355", "Si 1.724 -0.040 1.832", "Si -1.503 2.500 0.453", "H -2.974 0.273 -1.705", "F 1.310 1.871 -0.493", "F -1.353 -0.644 1.102", "O -0.730 -3.187 1.565", "O 0.863 -2.926 -0.766", "O 1.491 1.225 -3.024", "H 0.397 0.071 -1.914", "H 2.867 -0.534 1.022", "H 2.168 1.150 2.603", "H 1.315 -1.100 2.789", "H -2.842 2.166 1.002", "H -1.662 3.056 -0.915", "H -0.879 3.536 1.318", "H 2.349 0.812 -3.201", "H -0.195 -3.202 2.372", "H -0.986 -2.239 1.452", "H 0.376 -3.142 0.058", "H 0.543 -2.018 -0.980", "H 1.567 1.595 -2.109", "H -3.682 0.537 -1.611"], "held point 1": ["O -0.487 -3.323 0.865", "Ge -0.103 -1.678 0.045", "Si -1.569 -1.506 -1.843", "Si -0.274 0.006 1.741", "H 1.361 -1.938 -0.368", "F -0.719 1.427 -1.096", "F 1.057 -4.231 2.523", "O 1.727 1.082 -1.709", "O 2.251 3.417 -0.224", "O -0.536 3.637 0.142", "H 0.418 -3.849 1.851", "H -1.946 -2.890 -2.247", "H -0.888 -0.858 -2.988", "H -2.809 -0.777 -1.486", "H -0.053 -0.653 3.058", "H 0.763 1.048 1.560", "H -1.626 0.616 1.750", "H -1.399 -3.370 1.196", "H 2.037 0.271 -1.279", "H 0.749 1.158 -1.469", "H 1.307 3.592 -0.014", "H 2.205 2.585 -0.747", "H -0.656 2.746 -0.321", "H -0.811 3.488 1.058"], "intermediate 1": ["O -0.592 -3.170 0.659", "Ge -0.225 -1.426 -0.169", "Si -2.160 -1.168 -1.539", "Si 0.044 -0.055 1.769", "H 1.058 -1.934 -0.842", "F 0.285 0.530 -1.243", "F 1.184 -4.158 1.913", "O 2.723 1.366 -0.848", "O 1.554 3.778 0.068", "O -0.945 2.792 -0.825", "H 0.402 -3.721 1.376", "H -3.125 -2.281 -1.330", "H -1.776 -1.145 -2.974", "H -2.842 0.108 -1.204", "H -0.225 -0.835 3.007", "H 1.426 0.483 1.843", "H -0.909 1.084 1.719", "H -1.398 -3.162 1.200", "H 3.075 0.844 -0.112", "H 1.813 0.994 -1.010", "H 0.637 3.539 -0.193", "H 2.070 2.986 -0.198", "H -0.529 1.902 -0.989", "H -1.545 2.648 -0.078"], "saddle 2": ["O -0.240 1.504 0.763", "Ge 0.951 0.712 -0.397", "Si 0.802 -1.654 -0.767", "Si 2.150 2.263 -1.773", "H -0.424 0.915 -1.778", "F 2.186 0.606 1.071", "F -2.421 0.093 -1.596", "O 1.192 -1.253 2.864", "O -3.101 -1.420 0.520", "O -1.420 -0.301 2.465", "H -0.990 1.870 0.270", "H 2.012 -2.341 -0.252", "H 0.705 -1.867 -2.234", "H -0.403 -2.212 -0.110", "H 2.228 1.698 -3.144", "H 3.522 2.515 -1.262", "H 1.395 3.541 -1.811", "H -1.345 0.531 -1.677", "H 1.637 -0.596 2.291", "H 0.239 -1.030 2.769", "H -2.801 -2.318 0.311", "H -2.842 -0.883 -0.266", "H -2.019 -0.772 1.843", "H -1.013 0.398 1.899"], "intermediate 2": ["O 1.529 -0.074 0.239", "Ge 0.654 1.033 -1.655", "Si 0.979 -1.023 -2.830", "Si -1.342 1.579 -0.455", "H 1.891 1.910 -1.400", "F 0.100 1.996 -3.218", "F 0.055 -1.989 1.115", "O -1.884 -2.001 -0.620", "O 1.151 1.481 2.499", "O -0.439 -0.623 3.248", "H 0.970 -0.848 0.547", "H 2.166 -0.887 -3.717", "H -0.208 -1.288 -3.682", "H 1.194 -2.174 -1.920", "H -2.514 1.274 -1.316", "H -1.479 0.858 0.831", "H -1.340 3.043 -0.183", "H 1.520 0.545 1.008", "H -1.155 -1.989 0.060", "H -2.633 -1.568 -0.188", "H 0.563 0.770 2.863", "H 1.898 1.533 3.114", "H -0.299 -1.184 2.430", "H -1.375 -0.374 3.230"]}, "run_times": ["search by a learned potential (OrbMol-v2) plus a model of solvation (24 atoms): 676 s on 32 vCPUs (AMD EPYC).", "convergence of saddles, with the descents to their ends, by B3LYP-D4 in C-PCM water, in PySCF, 7 runs (24 atoms): 76 to 1,258 s each on 8 vCPUs (AMD EPYC, Intel Xeon).", "relaxation of the lowest candidates by B3LYP-D4 in C-PCM water, in PySCF, 4 runs (24 atoms): 315 to 411 s each on 8 vCPUs (AMD EPYC).", "vibrations by B3LYP-D4 in C-PCM water, in PySCF, 7 runs (24 atoms): 591 to 818 s each on 16 vCPUs (AMD EPYC, Intel Xeon).", "search by a learned potential (OrbMol-v2) plus a model of solvation, 3 runs (12 atoms): 15 to 333 s each on 16 vCPUs (AMD EPYC).", "relaxation of the lowest candidates by B3LYP-D4 in C-PCM water, in PySCF, 5 runs (2 to 12 atoms): 12 to 105 s each on 4 vCPUs (AMD EPYC).", "vibrations by B3LYP-D4 in C-PCM water, in PySCF, 5 runs (2 to 12 atoms): 4 to 341 s each on 4 vCPUs (AMD EPYC).", "search by a learned potential (OrbMol-v2) plus a model of solvation, 2 runs (2 atoms): 11 to 13 s each on 4 vCPUs (AMD EPYC).", "def2-TZVPD single points in PySCF, in four functionals in SMD water, and in ωB97M-V also in C-PCM and a vacuum, 12 runs (2 to 24 atoms): 5 to 1,375 s each on 4 vCPUs (AMD EPYC, Intel Xeon)."]}